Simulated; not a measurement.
{"film": "amorphous MgSiO₃", "guest": "W", "charge": "+2", "method": "Plane-wave PAW DFT in our DFT code, at Γ, in fixed periodic cells with one added atom of the guest. Many starts were proposed by a learned potential, and r²SCAN found every structure here, with a cutoff of 330 eV, coarse grids and a held total spin. Energies are single points at those structures, with a free spin and the program's search for lower electronic states, in r²SCAN, r²SCAN+rVV10 and PBEsol at 570 eV, and in HSE06 and DD-PBE0 at 510 eV. (The cutoffs are smooth, and the program's warnings quote their upper ends, 10% higher.) Another method may prefer another site, spin or path than r²SCAN's. DD-PBE0 is PBE0 with 1/ε∞ of exact exchange, here 0.4. A full shell with a wide gap was tested for a magnetic state only in r²SCAN. There is no spin–orbit coupling, and no thermal or zero-point term. A cell's highest filled and lowest empty Kohn–Sham levels are given where they lie at the guest, shifted for its images, which can put them outside the gap.", "cells": "The film is modelled by 5 periodic cells, with no surface, which were chosen from 8 for a low energy and a wide gap. They were quenched from the melt, with springs to keep hot anions from pairing: 5 by the learned potential NEP89, under 1 GPa, at a median of about 9 K/ps. The learned potential PET-MAD-S 1.6 then annealed each briefly and kept whichever of 210 or more local disturbances lowered it, and r²SCAN+rVV10 relaxed it to zero stress. This record uses 2 of them.", "check_against_measurements": "This film and charge haven't been checked. In the method's main check, which it missed, singly charged ions' barriers in SiO₂ and As₂Se₃ were about a quarter too low. Six looser comparisons were from 56% too low to 31% too high, and four disputed or doubtful measurements were missed by factors of 2 to 9.", "known_errors": "Cells' barriers scatter by a median 21% of their mean. A missed chain leaves a barrier too high, and a missed site too low. Searched twice as hard from another seed, 11 barriers under 2.8 eV moved by a mean of 7% (37% at worst). Higher ones are usually too high: 11 moved by a mean of 12% (39% at worst), mostly downwards. The RPA, at r²SCAN's structures, differed from 113 full shells' barriers by a mean of 4%, and VASP's r²SCAN from 14 barriers by 1%. In cells four times as large, 9 barriers at charge +1 moved by a mean of 1.4%, and 3 other saddles weren't found again. Real films have rarer and deeper traps, and other defects, than a few small cells do.", "film_alone": {"atoms_in_a_cell": {"Mg": 22, "O": 66, "Si": 22}, "density_g_per_cm3": 2.81, "r²SCAN_permittivity_at_Γ_as_a_median_of_three_cells": {"static": 7.14, "optical": 2.53}, "gap_at_Γ_eV": {"r²SCAN": 4.49, "r²SCAN+rVV10": 4.39, "PBEsol": 3.8, "HSE06": 5.57, "DD-PBE0": 7.84}}, "definitions": "A cell's barrier is the highest top on the lowest chain of hops found that takes the guest from its lowest site to a site at least 10 Å away, and counts from the lowest site. The search, in r²SCAN, pulled the guest from the low sites in many directions, ran elastic bands between some of them, converged the saddles that mattered, and relaxed to both sides of each. The other methods were run only at the first site and r²SCAN's one or two highest tops, so they can miss their own highest. It's that atom's own barrier, with no field and no other defect. The charge is the whole cell's, and the barrier has no correction for its images. The film's strain energy is that of its atoms as they stand, with the guest taken away, over the untouched film. Its lasting change compares the last site with the first, each emptied and relaxed. Two of the film's atoms count as bonded up to 0.33 Å over their covalent radii's sum, unless both are Si, Ge, B or P and they share two or more N, O or C neighbours. A bond is listed as broken or made only if their distance also changes by over 0.5 Å, and a metal's contacts with metals, Si or Ge aren't listed.", "this_charge's_mean_energy_over_the_stablest_at_mid-gap_eV": {"r²SCAN": 0.0, "HSE06": 0.55}, "methods_spread_percent_of_r²SCAN's": 4, "methods_agree_on_the_cells'_order": true, "by_cell": {"cell 1": {"search": "5 paths that a learned potential proposed, 648 pulls (80 of them drawing together atoms of the film that had lost a bond) and 21 bands met 341 sites and 59 converged saddles, in 31,837 force calls, of which the last 6,461 gained little or nothing.", "r²SCAN": {"lowest_site": {"film's_bonds_changed": {"broken": {"Mg–O": 6, "Si–O": 1}, "made": {"Mg–O": 5}}, "neighbours_Å": "O 1.78, O 2.01, O 2.14, O 2.29, O 2.33, Si 2.44", "guest's_Bader_charge_e": 1.87, "cell's_moment_μB": 0.0, "guest's_Hirshfeld_moment_μB": 0.01, "highest_filled_level": {"over_the_film's_valence_edge_eV": 1.18, "share_on_the_guest": 0.62}, "lowest_empty_level": {"over_the_film's_valence_edge_eV": 2.74, "share_on_the_guest": 0.62}, "film's_strain_energy_eV": 9.05, "atoms_within_3.6_Å_of_the_guest_xyz": "O -1.70 -0.14 -0.52; O 1.18 1.60 0.28; O 0.20 -1.98 0.77; O 2.15 -0.78 -0.11; O -1.13 0.96 1.80; Si 0.52 -0.85 -2.23; Si 1.44 -2.24 -0.30; Mg -2.72 -0.19 1.27; Si 0.44 3.03 0.16; O -0.65 2.91 -1.01; O 1.70 -0.17 2.66; Mg 2.92 0.81 1.20; O 1.11 -2.45 -1.88; O 1.80 -0.14 -2.89; Si -1.03 -2.94 1.40; O -2.04 -1.89 2.08; Mg -2.52 -0.25 -2.38"}, "highest_top": {"distance_from_the_lowest_site_Å": 6.9, "film's_bonds_changed_since_then": {"broken": {"Mg–O": 13, "Si–O": 2}, "made": {"Mg–O": 14, "Si–O": 2}}, "neighbours_Å": "O 1.71, O 2.01, O 2.16, Si 2.46, Mg 3.22", "guest's_Bader_charge_e": 1.65, "cell's_moment_μB": 0, "highest_filled_level": {"over_the_film's_valence_edge_eV": 0.42, "share_on_the_guest": 0.69}, "lowest_empty_level": {"over_the_film's_valence_edge_eV": 2.31, "share_on_the_guest": 0.54}, "film's_strain_energy_eV": 10.64, "atoms_within_3.6_Å_of_the_guest_xyz": "O 1.45 -0.43 0.81; O -0.93 1.49 -0.98; O -1.55 -0.80 1.28; Si -0.17 -2.26 -0.96; O -1.16 -0.34 -2.68; Si -2.09 0.72 -1.93; Si -2.60 -1.40 0.12; O 1.10 2.48 1.26; Si -1.56 0.48 2.55; O -0.05 0.45 3.04; O -3.04 -0.13 -0.85; O -1.87 -2.47 -0.83; Mg 1.80 2.58 -0.64; O 2.81 0.92 -1.32; O -2.22 1.62 1.73; Mg 1.70 1.10 2.55"}, "hops": [{"top_eV": 2.45, "neighbours_at_the_top_Å": "O 1.76, O 1.99, O 2.13, O 2.34, Si 2.38, O 2.87", "next_site_eV": 0.0, "neighbours_there_Å": "O 1.78, O 2.01, O 2.13, O 2.30, O 2.33, Si 2.44", "guest_moves_Å": 0.0, "film's_largest_move_Å": 2.7, "lesser_sites_passed": 2}, {"top_eV": 2.45, "neighbours_at_the_top_Å": "O 1.76, O 1.99, O 2.13, O 2.34, Si 2.38, O 2.85", "next_site_eV": 0.0, "neighbours_there_Å": "O 1.78, O 2.01, O 2.13, O 2.30, O 2.33, Si 2.44", "guest_moves_Å": 0.0, "film's_largest_move_Å": 2.7, "lesser_sites_passed": 2}, {"top_eV": 3.15, "top_is": "the highest point of a pull or a band, as no saddle converged", "neighbours_at_the_top_Å": "O 1.98, O 2.15, O 2.21, O 2.28, O 2.29, O 2.41, Si 2.69", "next_site_eV": 1.91, "neighbours_there_Å": "O 1.73, O 2.04, O 2.13, O 2.26, Si 2.47, O 2.87", "guest_moves_Å": 2.4, "film's_largest_move_Å": 2.3, "lesser_sites_passed": 2}, {"top_eV": 3.41, "top_is": "the highest point of a pull or a band, as no saddle converged", "neighbours_at_the_top_Å": "O 2.05, O 2.08, O 2.18, O 2.27, O 2.37, Mg 2.59", "next_site_eV": 1.09, "neighbours_there_Å": "O 1.76, O 2.06, O 2.12, O 2.26, Si 2.33, O 2.45, O 2.46", "guest_moves_Å": 3.3, "film's_largest_move_Å": 2.2, "lesser_sites_passed": 4}, {"top_eV": 3.8, "neighbours_at_the_top_Å": "O 1.71, O 2.01, O 2.16, Si 2.46, Mg 3.22", "next_site_eV": 1.53, "neighbours_there_Å": "O 1.79, O 2.13, O 2.16, O 2.17, O 2.23, Si 2.42", "guest_moves_Å": 5.0, "film's_largest_move_Å": 4.1, "lesser_sites_passed": 9}, {"top_eV": 3.16, "neighbours_at_the_top_Å": "O 2.01, O 2.06, O 2.13, O 2.33, O 2.34, O 2.35, Si 2.60", "next_site_eV": 3.19, "neighbours_there_Å": "O 1.96, O 2.16, O 2.18, O 2.21, O 2.23, Si 2.42, O 2.46", "guest_moves_Å": 0.7, "film's_largest_move_Å": 1.1}], "film's_bonds_changed_at_the_end": {"broken": {"Mg–O": 25, "Si–O": 1}, "made": {"Mg–O": 23, "Si–O": 2}}, "lasting_change_in_the_film_eV": 1.45}}, "cell 2": {"search": "10 paths that a learned potential proposed, 393 pulls and 20 bands met 255 sites and 75 converged saddles, in 20,155 force calls, of which the last 1,367 gained little or nothing.", "r²SCAN": {"lowest_site": {"film's_bonds_changed": {"broken": {"Mg–O": 18}, "made": {"Mg–O": 15}}, "neighbours_Å": "O 2.11, O 2.13, O 2.19, O 2.20, O 2.39", "guest's_Bader_charge_e": 1.4, "cell's_moment_μB": 4.0, "guest's_Hirshfeld_moment_μB": 3.06, "highest_filled_level": {"over_the_film's_valence_edge_eV": 1.92, "share_on_the_guest": 0.61}, "film's_strain_energy_eV": 2.51, "atoms_within_3.6_Å_of_the_guest_xyz": "O 0.98 1.78 -0.56; O -0.19 -1.12 -1.80; O -0.51 -1.97 0.80; O 0.32 1.20 1.81; O 1.88 -1.09 0.98; Si 0.99 -2.33 1.45; Si 0.39 -0.15 -2.98; Mg -0.29 2.95 0.60; O -1.89 0.11 2.43; Mg 2.35 0.57 1.93; O 1.93 0.33 -2.53; Mg 0.11 -3.00 -1.18; Si 1.98 1.81 -1.81; Si -0.63 0.95 3.11; O -2.28 2.35 0.85; Si -2.96 1.01 1.45; O -3.47 -0.05 0.35"}, "highest_top": {"distance_from_the_lowest_site_Å": 9.0, "film's_bonds_changed_since_then": {"broken": {"Mg–O": 8}, "made": {"Mg–O": 8}}, "neighbours_Å": "O 1.99, O 2.14, O 2.15, O 2.40", "guest's_Bader_charge_e": 1.37, "cell's_moment_μB": 4.0, "guest's_Hirshfeld_moment_μB": 3.17, "highest_filled_level": {"over_the_film's_valence_edge_eV": 1.48, "share_on_the_guest": 0.66}, "lowest_empty_level": {"over_the_film's_valence_edge_eV": 2.96, "share_on_the_guest": 0.45}, "film's_strain_energy_eV": 3.31, "atoms_within_3.6_Å_of_the_guest_xyz": "O 1.68 0.99 0.37; O -1.96 -0.39 0.77; O -1.31 -0.27 -1.68; O 1.31 -1.54 -1.29; Si -2.55 0.13 -0.69; Mg 1.12 2.77 -0.41; Mg -0.49 -1.93 -2.33; O 1.58 1.61 -2.10; Si 2.89 0.42 1.28; O -0.97 -3.00 -0.73; Mg 2.75 -0.11 -1.78; O -2.69 1.72 -1.06; Mg -1.81 -2.58 1.34; O 2.30 0.15 2.74"}, "hops": [{"top_eV": 1.7, "neighbours_at_the_top_Å": "O 1.95, O 2.09, O 2.20, O 2.52", "next_site_eV": 0.88, "neighbours_there_Å": "O 2.00, O 2.10, O 2.20, O 2.56", "guest_moves_Å": 2.7, "film's_largest_move_Å": 1.8, "lesser_sites_passed": 2}, {"top_eV": 1.67, "top_is": "the highest point of a pull or a band, as no saddle converged", "neighbours_at_the_top_Å": "O 2.12, O 2.16, O 2.43, O 2.68, O 2.87", "next_site_eV": 0.68, "neighbours_there_Å": "O 2.05, O 2.12, O 2.23, O 2.28, O 2.88", "guest_moves_Å": 2.7, "film's_largest_move_Å": 0.9, "lesser_sites_passed": 2}, {"top_eV": 2.67, "top_is": "the highest point of a pull or a band, as no saddle converged", "neighbours_at_the_top_Å": "O 2.07, O 2.12, O 2.23, O 2.63, O 2.68", "next_site_eV": 2.01, "neighbours_there_Å": "O 2.04, O 2.23, O 2.23, O 2.33, O 2.46", "guest_moves_Å": 3.3, "film's_largest_move_Å": 1.4, "lesser_sites_passed": 6}, {"top_eV": 2.64, "neighbours_at_the_top_Å": "O 2.03, O 2.22, O 2.24, O 2.40, O 2.73, O 2.79, O 2.87", "next_site_eV": 1.97, "neighbours_there_Å": "O 2.01, O 2.10, O 2.15, O 2.17, O 2.62, Mg 2.92", "guest_moves_Å": 1.5, "film's_largest_move_Å": 1.1, "lesser_sites_passed": 1}, {"top_eV": 2.89, "neighbours_at_the_top_Å": "O 2.00, O 2.03, O 2.09, O 2.18, Mg 3.16", "next_site_eV": 2.04, "neighbours_there_Å": "O 2.03, O 2.06, O 2.19, O 2.25, O 2.66", "guest_moves_Å": 2.4, "film's_largest_move_Å": 1.3, "lesser_sites_passed": 4}, {"neighbours_at_the_top_Å": "O 1.99, O 2.14, O 2.15, O 2.40", "next_site_eV": 1.77, "neighbours_there_Å": "O 2.07, O 2.17, O 2.19, O 2.21", "guest_moves_Å": 2.4, "film's_largest_move_Å": 2.0, "lesser_sites_passed": 2}], "film's_bonds_changed_at_the_end": {"broken": {"Mg–O": 9}, "made": {"Mg–O": 8, "Si–O": 1}}, "lasting_change_in_the_film_eV": 0.81}}}, "doubts": ["Some of these results are doubtful; see the notes after them."], "notes_on_the_results": {"doubts": ["In cell 1 the guest leaves the film damaged, so a lower way probably exists, which may be a collective one.", "In cell 2 the guest leaves the film damaged, so a lower way probably exists, which may be a collective one.", "The search in cell 2 was still finding lower chains or sites near its end."]}, "run_times": ["further relaxations at one charge, in r²SCAN at the searches' cutoff, in our DFT code, 2 runs (111 atoms): 96 to 159 s each on one H100.", "a stretch of the search for hops, in r²SCAN at the searches' cutoff, in our DFT code, 6 runs (111 atoms): 405 to 2,000 s each on one H100.", "searches for saddles and their ends with a learned potential, and not DFT, 4 runs (111 atoms): 648 to 780 s each on one shared H100.", "saddles from proposed paths, in r²SCAN at the searches' cutoff, in our DFT code, 2 runs (111 atoms): 225 to 370 s each on one H100.", "bands that could complete a lower chain, in r²SCAN at the searches' cutoff, in our DFT code, 3 runs (111 atoms): 88 to 96 s each on one H100.", "single points in r²SCAN, with the search for lower states, in our DFT code, 8 runs (110 to 111 atoms): 94 to 2,464 s each on 8 vCPUs (AMD EPYC 9755).", "single points in r²SCAN, then r²SCAN+rVV10, then PBEsol, with the search for lower states, in our DFT code, 4 runs (111 atoms): 335 to 1,017 s each on 8 vCPUs (AMD EPYC 9755).", "single points in HSE06, then DD-PBE0, with the search for lower states, in our DFT code, 4 runs (111 atoms): 31 to 52 s each on one H100.", "relaxations of the film with the guest taken out, in r²SCAN at the searches' cutoff, in our DFT code, 2 runs (110 atoms): 242 to 260 s each on 4 vCPUs (AMD EPYC 9755)."]}